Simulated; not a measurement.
{"step": "CCHCHCCHC* → CHCCHCHC* + C*", "face": "tetragonal MoSi₂(110)", "about": "Part of a network of reactions for the thermal atomic layer deposition of MoSi2 on itself. The slab was cut from the crystal at rev-vdW-DF2's lattice (a = 3.215, c = 7.867 Å), and is 6.8 Å thick, with its lowest 50% of atoms held and Mo and Si outermost. In rev-vdW-DF2 its surface energy is 8% above that of the lowest face that was tried, (112), at chemical potentials midway between those of the film's equilibria with its two neighbouring solids. In rev-vdW-DF2's tests of this slab with Cl, CO and an adatom, a finer k-mesh than the energies' moved an energy of adsorption by up to 0.005 eV (0.2%), a wider cell (where the site was the same) by 0.007 eV (0.3%), and more held layers by 0.04 eV (2.1%), where the percentages are of those energies' mean size. The film is taken to be this form of the crystal, though it may grow in another, or be amorphous.", "method": "Plane-wave PAW DFT in our DFT code. rev-vdW-DF2 made the structures and vibrations, from starts that learned potentials proposed, and r²SCAN+rVV10, optB88-vdW and RPBE are single points on those structures. optB88-vdW is close kin to rev-vdW-DF2, so their agreement shows little, and RPBE has no dispersion, so it binds large fragments too weakly. A star marks what is adsorbed. Each fragment is alone in its cell on a clean face, where a film that grows is crowded and rough. Energies are electronic, with no zero-point energy unless they say so. The slab is Mo28Si56, with its lowest 42 atoms held, in a cell of 1.25 nm² by 25 Å, with a dipole correction. Its k-mesh is 2×2 shifted for structures and 3×3 for energies, which are extrapolated from a Gaussian smearing of 0.2 eV. Each energy had a search for lower electronic states. rev-vdW-DF2's also tested for a magnet, and the other methods have spin only where it found one. Wavenumbers are with the slab held still, so by the reduced mass the stretch of a bond to one of its atoms is too low, by up to about half where that atom is much the lighter. Reactants and products are each at their lowest found, and apart, from runs that aren't among those timed here. Atoms count as bonded within 1.22 times the sum of their covalent radii plus 0.1 Å, and hollows of different stacking aren't told apart.", "search": "The learned potential PET-MAD began 18 scans and 40 guesses with the bonds half made, and refined the lowest, which it also tried at 24 other places. Another learned potential climbed from 32 copies of the lowest tops. DFT tried 4 of the lowest paths, and a lower one may exist. Moves between sites and conformers are taken to be faster than the step. One calculator jumped between all these structures, which is the likely cause of any warning on its trajectory's energy.", "known_errors": ["Against 15 barriers of small molecules on Ru, Rh, Ir and NiAl, derived from measurements (three are those of functionals that match molecular beams, one of them RPBE), the mean absolute error was 0.41 eV (46% of the mean size) in rev-vdW-DF2, 0.50 (55%) in r²SCAN+rVV10, 0.35 (39%) in optB88-vdW and 0.16 (18%) in RPBE. On average rev-vdW-DF2 put the 7 from the gas 0.56 eV (77%) too low, the 5 splittings on the surface 0.29 eV (31%) too low and the 3 recombinations 0.28 eV (22%) too high. In rev-vdW-DF2, 29 differences between them of over 0.2 eV (0.87 on average) were 58% off, and 86% had the right sign. So rev-vdW-DF2 missed our pass mark (0.2 eV and 25%, with differences under 50% off and 85% right in sign). RPBE met it. Trends between faces are barely tested. No measured case had a halogen, a precursor or a large ligand, or was on Mo or a silicide.", "A random 162 steps were searched again on PET-MAD alone, about three times as hard and from another seed. In rev-vdW-DF2 its top was over 0.1 eV lower (about 14% of a typical barrier) in 24, and that much higher in 11. Only 10 of the lower ones were converged saddles that lead to the products, and those were at most 0.5 eV lower.", "As a test of the program alone, VASP made r²SCAN+rVV10 single points on the same structures for 1099 steps of smaller fragments without spin. Its barriers differed from our DFT code's by a mean 0.004 eV (0.6% of their mean size), and by at most 0.03."], "outcome": "The top is a saddle that was converged on DFT's forces, with a negative curvature along its mode. DFT relaxations from its two sides gave the structures before and after it. Those could stop at 0.05 eV/Å, so either may be a shelf and no true minimum.", "top_above_the_reactants_eV": {"rev-vdW-DF2": 1.75, "r²SCAN+rVV10": 1.74, "optB88-vdW": 1.76, "RPBE": 1.91, "range": "0.17 eV, 9% of their mean size (0.02 eV without RPBE)"}, "reaction_energy_eV": {"rev-vdW-DF2": 0.15, "r²SCAN+rVV10": -0.01, "optB88-vdW": 0.2, "RPBE": 0.35, "range": "0.36 eV, 203% of their mean size (0.21 eV without RPBE)", "signs": "too near zero to tell"}, "rates": {"about": "By transition-state theory, at kT/h over the highest in free energy of the top and the two sides, with no tunnelling, diffusion or count of equivalent paths. Where two fragments meet, a constant is per site, and is to be multiplied by both coverages. The adsorbate's atoms vibrate harmonically on a rigid slab, with imaginary modes and those under 50 cm⁻¹ raised to that, which understates the entropy of what is loosely bound.", "°C": [200, 300, 400], "forward": {"rev-vdW-DF2_zero_point_change_to_the_top_eV": -0.11, "rev-vdW-DF2_prefactor_over_the_top_at_300_°C_per_s": "2.1e+13", "log10_rate_constant_per_s": {"rev-vdW-DF2": [-4.3, -1.1, 1.1], "r²SCAN+rVV10": [-4.2, -1.1, 1.2], "optB88-vdW": [-4.4, -1.2, 1.0], "RPBE": [-6.0, -2.5, -0.1], "range": [1.8, 1.4, 1.3], "range_without_RPBE": [0.2, 0.1, 0.2]}}, "backward": {"rev-vdW-DF2_zero_point_change_to_the_top_eV": -0.05, "rev-vdW-DF2_prefactor_over_the_top_at_300_°C_per_s": "2.5e+13", "log10_rate_constant_per_s": {"rev-vdW-DF2": [-3.1, -0.2, 1.9], "r²SCAN+rVV10": [-4.7, -1.5, 0.8], "optB88-vdW": [-2.7, 0.2, 2.2], "RPBE": [-2.7, 0.1, 2.2], "range": [2.0, 1.7, 1.4], "range_without_RPBE": [2.0, 1.7, 1.4]}}}, "in_rev-vdW-DF2": {"apart": {"CCHCHCCHC*": "C to 1 Mo and 2 Si (×2); C to 1 Mo; C to 1 Mo and 1 Si", "C*": "C to 2 Mo and 2 Si", "CHCCHCHC*": "C to 2 Mo and 2 Si; C to 1 Mo (×2); C to 1 Mo and 1 Si (×2)"}, "along_the_path": {"before": {"eV_against_the_top_on_the_structures_mesh": -1.61, "parting_C1–C2_Å": 1.47, "bonded": "C to 1 Mo and 2 Si; C to 1 Mo; C to 1 Mo and 1 Si; C to 2 Mo and 2 Si"}, "top": {"eV_against_the_top_on_the_structures_mesh": 0.0, "parting_C1–C2_Å": 2.4, "bonded": "C to 2 Mo and 2 Si (×2); C to 1 Mo (×2); C to 1 Mo and 1 Si"}, "after": {"eV_against_the_top_on_the_structures_mesh": -0.75, "parting_C1–C2_Å": 3.47, "bonded": "C to 2 Mo and 2 Si (×2); C to 1 Mo and 1 Si; C to 1 Si; C to 1 Mo (×2)"}}, "at_the_top": {"bonds_to_the_slab_Å": {"C1–Si(s)": [1.79, 1.8], "C1–Mo(s)": [2.33, 2.48], "C2–Mo(s)": [2.13], "C4–Si(s)": [2.01], "C4–Mo(s)": [2.38], "C7–Mo(s)": [2.49], "C9–Si(s)": [1.85, 1.86], "C9–Mo(s)": [2.33, 2.56]}, "own_bonds_Å": {"C2–H3": 1.09, "C2–C4": 1.36, "C4–C5": 1.47, "C5–H6": 1.1, "C5–C7": 1.4, "C7–H8": 1.1, "C7–C9": 1.45}, "bader_charge_e": -4.46, "bader_charges_e": {"C1": -1.98, "C2": -0.23, "H3": 0.1, "C4": -0.67, "C5": -0.04, "H6": 0.06, "C7": -0.09, "H8": 0.05, "C9": -1.66}, "work_function_eV": {"clean": 4.45, "with_it": 4.22}, "d_band_centre_of_the_bonded_atoms_when_clean_eV": -0.11, "largest_move_of_a_slab_atom_Å": 0.38, "wavenumbers_cm-1": "227i 118 201 238 274 298 361 423 460 474 507 607 674 731 779 835 870 873 952 1087 1187 1321 1372 1426 3025 3043 3106", "structure_Å": "C1 0.00 0.00 0.89; C2 -1.29 1.68 2.02; H3 -1.51 1.22 2.99; C4 -0.98 2.95 1.67; C5 -1.16 4.24 2.36; H6 -0.54 4.38 3.26; C7 -2.05 5.26 2.03; H8 -2.11 6.11 2.71; C9 -2.92 5.20 0.86; Si(s) -1.07 -1.20 0.09; Si(s) 1.03 1.17 0.01; Mo(s) -1.74 1.49 -0.05; Mo(s) 1.58 -1.40 -0.09; Si(s) 0.01 3.52 0.02; Mo(s) -0.94 6.00 -0.07; Si(s) -3.57 6.72 0.01; Si(s) -2.75 3.73 -0.24; Mo(s) -5.18 4.45 -0.09"}}, "run_times": ["a search for a fragment's poses with the learned potential PET-MAD (93 atoms): 790 s on 16 vCPUs (AMD EPYC).", "a search for a step's saddles with the learned potential PET-MAD (93 atoms): 581 s on 16 vCPUs (Intel Xeon).", "rev-vdW-DF2 search for a saddle and its ends in our DFT code, with the learned potential PET-MAD choosing the steps, 2 runs (93 atoms): 865 to 888 s each on 16 vCPUs (AMD EPYC, Intel Xeon).", "rev-vdW-DF2 relaxation of a slab in our DFT code (84 atoms): 23 s on 16 vCPUs (AMD EPYC).", "rev-vdW-DF2 single point on a slab in our DFT code, with a search for lower electronic states, 3 runs (84 to 93 atoms): 23 to 313 s each on 16 vCPUs (AMD EPYC).", "r²SCAN+rVV10 single point on a slab in our DFT code, with a search for lower electronic states, 2 runs (84 to 93 atoms): 89 to 126 s each on 16 vCPUs (AMD EPYC).", "optB88-vdW single point on a slab in our DFT code, with a search for lower electronic states, 2 runs (84 to 93 atoms): 34 to 58 s each on 16 vCPUs (AMD EPYC, Intel Xeon).", "RPBE single point on a slab in our DFT code, with a search for lower electronic states, 2 runs (84 to 93 atoms): 37 to 54 s each on 16 vCPUs (AMD EPYC, Intel Xeon).", "searches for saddles and their ends with a learned potential, and not DFT (93 atoms): 25 s on one shared H100.", "rev-vdW-DF2 force constants of an adsorbate by finite differences in our DFT code, 2 runs (93 atoms): 367 to 1,028 s each on 16 vCPUs (AMD EPYC, Intel Xeon)."]}